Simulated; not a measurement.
{"formula": "SrLaPd4In2", "space_group": "P-6m2", "property": "surface energy and work function", "of": {"face": "(1 0 -1 0)", "terminations": ["SrPd2, with LaPd2 at 1.34 Å beneath it as cut", "2 In, with LaPd2 at 1.34 Å beneath it as cut"]}, "method": {"name": "r²SCAN on a slab", "program": "dft", "known_error": "In our r²SCAN tests, work functions were 0.2 eV too low on average and up to 0.7 (37 faces of 16 crystals), and five elements' mean surface energies within 21% of measurement; compounds' are untested."}, "notes": ["The surface stress is rough: in our test on one face of a metal, it went from 0.8 to 1.9 N/m with the mesh and the thickness.", "The cut breaks 13.2 Pd–In (2.73 to 2.78 Å), 8.8 Sr–In (3.65 Å), 4.4 La–In (3.60 Å), 4.4 La–Pd (3.16 Å), 4.4 Pd–Pd (2.97 Å) and 4.4 Sr–Pd (3.30 Å) bonds per nm², for the two new faces together.", "The slab's two sides differ, so its energy and stress are their means, and any pair of numbers is in the order of the terminations.", "The slab is bare and stoichiometric. A learned potential (PET-OMat) chose its cut and starting positions, from which r²SCAN relaxed it, with its middle held. A reconstruction may have been missed, and no other thickness was tried."], "structure": {"cell": {"a": 4.639, "c": 9.778}, "sites": [["Sr", "1a", 0, 0, 0], ["La", "1d", "1/3", "2/3", 0.5], ["Pd", "2g", 0, 0, 0.3288], ["Pd", "2h", "1/3", "2/3", 0.1974], ["In", "2i", "2/3", "1/3", 0.2536]], "relaxed_in": "r²SCAN", "starting_structure": "a calculated one from the Open Quantum Materials Database", "slab": {"atoms": 24, "thickness_A": 12.1, "surface_cell": {"a": 4.64, "b": 9.78, "gamma": 90.0}}}, "values": {"mean_surface_energy_J_per_m2": 1.08, "work_function_eV": [3.21, 4.02], "mean_tensile_surface_stress_averaged_over_directions_N_per_m": 0.9, "outer_atoms_move_out_from_slab_middle_A": [{"Sr": -0.12, "Pd": -0.21}, {"In": -0.08}]}, "ground_state": {"method": "r²SCAN", "program": "dft", "energy_above_hull_meV_per_atom": 14, "magnetic_order": "none"}, "notes_on_the_results": {"notes": ["Another cut of this face gives 1.09 J/m², as the mean of its two sides."]}, "run_times": {"this_property": ["The learned potential PET-OMat, first guess at the structure, which DFT may not use (8 atoms): 8 s on 4 vCPUs (Intel Xeon).", "The learned potential PET-OMat, screening and relaxations of candidate slabs, 3 runs (at most 112 atoms): from 48 s (1 face) to 2.4 min (12 faces) on 16 vCPUs, summing to 4.0 min.", "r²SCAN relaxation in a fixed cell, 6 runs (cell with vacuum): from 21 s (16 atoms, 64 k-points, 5 steps) to 3.8 min (48 atoms, 16 k-points, 5 steps) on 16 vCPUs, summing to 9.1 min.", "r²SCAN single point, 8 runs: from 15 s (16 atoms, 144 k-points, cell with vacuum) to 97 s (48 atoms, 36 k-points, cell with vacuum) on 16 vCPUs (AMD EPYC), summing to 6.7 min.", "r²SCAN single point, 3 runs (8 atoms): from 30 s (1,008 k-points) to 3.0 min (1,080 k-points) on 4 vCPUs (AMD EPYC), summing to 5.7 min.", "Together these used 5.7 vCPU-hours.", "These runs were for 6 cuts of its faces together."]}}